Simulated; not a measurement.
{"formula": "La3YCo", "space_group": "C2/m", "property": "optical response and colour of a metal", "method": {"name": "r²SCAN", "program": "dft", "known_error": "In our tests on 21 metals, its reflectance near 633 nm missed the measured one by 4 percentage points in the median, but by 19 to 28 in copper, TiN and AuAl₂, and in an earlier test by 38 in VN."}, "notes": ["The spectrum is that of independent particles, without local fields or spin–orbit coupling. The free electrons' damping isn't calculated, but taken as 0.1 eV. The transitions between bands are smeared by 0.1 eV, and their lifetimes, which would smooth peaks and dips, are left out.", "A reflectance is a flat surface's at normal incidence, and the colour is that of its mirror reflection in daylight. They and ε are means over polarisations. The film is free-standing and has that mean ε, and the sunlight is AM1.5G. The sphere is far smaller than the wavelength, and a value for a range is a mean over photon energy.", "r²SCAN misplaces the f levels of La, so the transitions from or to them are unreliable.", "The lowest plasmon is taken as the first energy at which ε₁ rises through zero with an ε₂ under 2, or under 5 if that zero is sharp. The strongest peak of energy loss can lie far higher. Over 8 eV ε₁ often grazes zero, so the plasmon can be many eV wide, and another zero could have counted. Its energy hasn't been tested against measurement.", "The remaining notes are on the crystal's structure and ground state.", "The crystal's structure is within 0.1 Å of space group Immm.", "r²SCAN puts the magnetic metals Cr, Fe and Co too low in energy beside many of their compounds, so one that has been made can seem unstable, most of all where that element is among its competing phases."], "caution": "The crystal's structure or ground state is in some doubt; see the notes after the results.", "values": {"unscreened_plasma_energy_of_free_electrons_eV": 2.3, "least_unscreened_plasma_energy_over_polarisations_eV": 2.0, "polarisation_of_plasmon_and_onset": "in the direction in which the crystal conducts best", "lowest_plasmon_eV": 10.7, "interband_onset_eV": null, "reflectance_percent": {"450 nm": 56, "550 nm": 58, "633 nm": 57, "650 nm": 57}, "permittivity_at_633_nm": {"ε1": -1.1, "ε2": 23}, "interband_ε2": {"0.5 eV": 64, "0.75 eV": 46, "1 eV": 37, "1.25 eV": 31, "1.5 eV": 26, "2 eV": 23, "3 eV": 13, "5 eV": 4.1}, "plasmonic_quality_−ε1/ε2_at_633_nm": 0.05, "colour_CIELAB": {"L*": 81, "a*": -1, "b*": 1, "C*": 1}, "sunlight_absorbed_by_an_opaque_piece_percent": 40, "daylight_through_a_10_nm_film_percent": 21, "width_of_hyperbolic_range_eV": 0.0, "absorption_of_a_small_sphere_in_water_um2_per_um3": {"400 to 700 nm": 16, "700 to 1350 nm": 4.9}, "mean_interband_ε2_from_800_to_2500_nm": 39}, "structure": {"cell": {"a": 11.1, "b": 10.341, "c": 7.642, "beta": 133.42}, "sites": [["La", "4i", 0.2023, 0, 0.2063], ["La", "8j", 0.0012, 0.2612, 0.7288], ["Y", "4i", 0.2812, 0, 0.7811], ["Co", "4i", 0.4982, 0, 0.3004]], "relaxed_in": "r²SCAN", "starting_structure": "a calculated one from the Alexandria database"}, "ground_state": {"method": "r²SCAN", "program": "dft", "energy_above_hull_meV_per_atom": 46, "magnetic_order": "none"}, "notes_on_the_results": {"notes": ["The free electrons' plasma energy is 2.30 eV (2.6 along b, 2.2 nearly perpendicular to the bc plane and 2.0 at 3° from c). The plasmon is given for light polarised in the direction in which the crystal conducts best. That polarisation's ε₁ first rises through zero at 0.75 eV, but with an ε₂ of 42 that is too damped to count as a plasmon. The lowest zero that is sharp, or has little loss, is the plasmon at 10.70 eV.", "For light polarised in the direction in which the crystal conducts best, the ε₂ of the transitions between bands is already over 1 at 0.3 eV, the lowest energy that is looked at, so no onset is given. A clear window, in which it stays under 1 just above the plasmon, is looked for only where the plasmon lies under 5 eV.", "At 633 nm, by axis, ε is −4.5 + 17i perpendicular to the bc plane, −0.40 + 27i along b and 1.5 + 26i along c.", "The absorption of a small sphere of it in water has no strong, clear peak between 0.5 and 5 eV, but rises to 131 μm² per μm³ by 5 eV. The sphere's plasmon needs ε₁ near −3.5 and a small ε₂.", "From 0.3 eV, the lowest energy that is looked at, to 2.00 eV, ε₁ is negative for one polarisation and positive for another. But to count as hyperbolic it has to be larger in size than ε₂ in both, and no such range is 0.05 eV wide. Within that stretch it comes nearest at 1.14 eV, where ε is −11 + 40i perpendicular to the bc plane and 9.6 + 36i along b.", "The remaining notes are on the crystal's structure and ground state.", "The crystal's relaxation moved far from the starting structure."]}, "run_times": {"this_property": ["r²SCAN single point with independent-particle optics (10 atoms, 192 k-points, 48-point k-mesh for the optics, 240 bands, k·p interpolation between the k-points): 2.0 min on 16 vCPUs (Intel Xeon)."]}}